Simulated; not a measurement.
{"formula": "BaSiO3", "space_group": "P2_12_12_1", "property": "spin–orbit splittings at the band edges", "method": {"name": "r²SCAN with spin–orbit coupling", "program": "dft", "known_error": "In our tests on 11 semiconductors with no atom heavier than tellurium, r²SCAN's split-off energies were typically 5% under the measured ones (in Carrier and Wei, arXiv:cond-mat/0403409), while its gaps are usually too narrow, and its spin splittings have had only one test against measurement (Sakano et al., arXiv:1205.3005)."}, "notes": ["The bands, and so the gap, were made self-consistent with spin–orbit coupling, with no atom moved.", "Coordinates of k are in the reciprocal axes of the conventional cell.", "The remaining notes are on the crystal's structure and ground state.", "A real form can lie above another if it is made at high pressure or temperature. DFT can also misrank two forms, as r²SCAN puts rutile above anatase, and hcp Co above bcc.", "The gap in r²SCAN is typically 20 to 30% too narrow, by our tests."], "structure": {"cell": {"a": 4.589, "b": 5.617, "c": 12.473}, "sites": [["Ba", "4a", 0.2292, 0.1868, 0.1425], ["Si", "4a", 0.176, 0.8005, 0.9266], ["O", "4a", 0.177, 0.28, 0.5433], ["O", "4a", 0.2413, 0.0762, 0.9041], ["O", "4a", 0.2435, 0.6142, 0.8328]], "relaxed_in": "r²SCAN", "starting_structure": "a calculated one from the Materials Project"}, "values": {"r²SCAN_gap_without_the_coupling_eV": 5.36, "r²SCAN_gap_with_the_coupling_eV": 5.35, "valence_top_at": "near k = (0.43, 0, 0.17)", "conduction_bottom_at": "Γ", "valence_spin_splitting_meV": 16, "valence_spin_splitting_coefficient_α_eV_Å": 0.31, "conduction_spin_splitting_meV": 0, "conduction_spin_splitting_coefficient_α_eV_Å": "under 0.05"}, "ground_state": {"method": "r²SCAN", "program": "dft", "energy_above_hull_meV_per_atom": 15, "magnetic_order": "none"}, "notes_on_the_results": {"notes": ["Without the coupling, neither edge is a threefold level that lies clear of the other bands, so no split-off energy is given.", "Spins at the valence edge: the band's two branches lie 16 meV apart. The edge lies 0.130 Å⁻¹ from the zone-boundary point k = (0.5, 0, 0), where time reversal makes them meet, and 16 meV higher than the band there. Near that point they part by 2αk, with a linear coefficient α of 0.31 eV Å along [1 0 0] and next to nothing across it. The spins keep mostly to one axis, along [1 0 0]. Their component along it makes up 100% of their squared length, with each direction of k weighted by its splitting squared.", "Spins at the conduction edge: the band's two branches lie within 1 meV of each other. Near Γ they have no splitting that is linear in k, or one with a coefficient under 0.05 eV Å.", "The remaining notes are on the crystal's structure and ground state.", "The crystal lies 15 meV per atom above another structure of this formula, one from the Materials Project in space group C2/c."]}, "run_times": {"this_property": ["r²SCAN+SOC single point with band energies (20 atoms, 32 k-points, with a search for the band edges): 7.8 min on 16 vCPUs (Intel Xeon)."]}}